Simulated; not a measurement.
{"formula": "CaMg2In2", "space_group": "I4/mmm", "property": "optical response and colour of a metal", "method": {"name": "r²SCAN", "program": "dft", "known_error": "In our tests on 21 metals, its reflectance near 633 nm missed the measured one by 4 percentage points in the median, but by 19 to 28 in copper, TiN and AuAl₂, and in an earlier test by 38 in VN."}, "notes": ["The spectrum is that of independent particles, without local fields or spin–orbit coupling. The free electrons' damping isn't calculated, but taken as 0.1 eV. The transitions between bands are smeared by 0.1 eV, and their lifetimes, which would smooth peaks and dips, are left out.", "A reflectance is a flat surface's at normal incidence, and the colour is that of its mirror reflection in daylight. They and ε are means over polarisations. The film is free-standing and has that mean ε, and the sunlight is AM1.5G. The sphere is far smaller than the wavelength, and a value for a range is a mean over photon energy. The dip is the lowest clear local minimum from 390 to 750 nm, and its place is only rough.", "The lowest plasmon is taken as the first energy at which ε₁ rises through zero with an ε₂ under 2, or under 5 if that zero is sharp. The strongest peak of energy loss can lie far higher. Over 8 eV ε₁ often grazes zero, so the plasmon can be many eV wide, and another zero could have counted. Its energy hasn't been tested against measurement."], "values": {"unscreened_plasma_energy_of_free_electrons_eV": 5.18, "least_unscreened_plasma_energy_over_polarisations_eV": 3.85, "polarisation_of_plasmon_and_onset": "across c", "lowest_plasmon_eV": 11.25, "interband_onset_eV": null, "reflectance_percent": {"450 nm": 54, "550 nm": 56, "633 nm": 69, "650 nm": 70}, "permittivity_at_633_nm": {"ε1": -13, "ε2": 17}, "dip_in_reflectance": {"wavelength_nm": 490, "reflectance_percent": 49}, "interband_ε2": {"0.5 eV": 20, "0.75 eV": 15, "1 eV": 12, "1.25 eV": 24, "1.5 eV": 32, "2 eV": 15, "3 eV": 13, "5 eV": 3.4}, "plasmonic_quality_−ε1/ε2_at_633_nm": 0.79, "colour_CIELAB": {"L*": 81, "a*": 9, "b*": 5, "C*": 10}, "sunlight_absorbed_by_an_opaque_piece_percent": 38, "daylight_through_a_10_nm_film_percent": 30, "width_of_hyperbolic_range_eV": 0.07, "absorption_of_a_small_sphere_in_water_um2_per_um3": {"400 to 700 nm": 18, "700 to 1350 nm": 5.4}, "mean_interband_ε2_from_800_to_2500_nm": 19}, "structure": {"cell": {"a": 4.529, "c": 12.939}, "sites": [["Ca", "2a", 0, 0, 0], ["Mg", "4d", 0, 0.5, 0.25], ["In", "4e", 0, 0, 0.3926]], "relaxed_in": "r²SCAN", "starting_structure": "a calculated one from the Alexandria database"}, "ground_state": {"method": "r²SCAN", "program": "dft", "energy_above_hull_meV_per_atom": 30, "magnetic_order": "none"}, "notes_on_the_results": {"notes": ["The free electrons' plasma energy is 5.18 eV (5.7 across c and 3.8 along c). The plasmon is given for light polarised across c, where the crystal conducts best. That polarisation's ε₁ first rises through zero at 1.30 eV, but with an ε₂ of 12 that is too damped to count as a plasmon. The lowest zero that is sharp, or has little loss, is the plasmon at 11.25 eV.", "Up to 8 eV, the mean ε₂ of the transitions between bands has a local peak of 40 at 1.6 eV. For light polarised across c, the ε₂ of the transitions between bands is already over 1 at 0.3 eV, the lowest energy that is looked at, so no onset is given. A clear window, in which it stays under 1 just above the plasmon, is looked for only where the plasmon lies under 5 eV.", "At 633 nm, depending on the polarisation, it reflects 68% across c and 72% along c, a contrast of 4 points.", "Between 0.5 and 5 eV, a small sphere of it in water absorbs with its most prominent peak at 2.36 eV, where its cross-section for each volume is 23 μm² per μm³ and ε is −2.9 + 8.9i for the polarisation that absorbs most. By 5 eV that cross-section has risen further, to 137. The sphere's plasmon needs ε₁ near −3.5 and a small ε₂.", "From 1.00 eV to 1.07 eV the crystal is hyperbolic: ε₁ is negative for one polarisation and positive for another, and in both larger in size than ε₂. The loss matters least at 1.04 eV, where ε is −14 + 11i across c and 28 + 24i along c. Its lower end is set by the positive ε₁, and just beyond it ε is 21 + 21i along c. Its upper end is set by the negative ε₁, and just beyond it ε is −11 + 11i across c."]}, "run_times": {"this_property": ["r²SCAN single point with independent-particle optics (5 atoms, 512 k-points, 71 bands, k·p interpolation between the k-points): 61 s on 4 vCPUs (AMD EPYC)."]}}